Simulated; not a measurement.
{"formula": "Fe(CO3)(SO4)", "space_group": "P-1", "property": "Bader charges", "method": {"name": "r²SCAN+U+rVV10 (U = 2.5 eV on Fe), with Bader's analysis of the density", "program": "our DFT code", "known_error": "In our tests on over 100 crystals, our DFT code's and VASP's mean charges of an element differed by 0.01 e in the median, and by about 0.3 e at most, in perchlorates, where our DFT code's match a calculation with all the electrons."}, "notes": ["Sites are numbered by element in the order of the structure's list, and are given only where an element's atoms differ by 0.05 e or more.", "A Bader charge is not an oxidation state: in a salt it's usually smaller, and in an alloy it also counts how the atoms share the space.", "Our own script averages the atoms' charges, and gives any maximum of the density on a bond between two like atoms of a non-metal or metalloid to those atoms.", "The remaining notes are on the crystal's structure and ground state.", "In our tests on oxides, the gap in r²SCAN with a U missed measured ones by 0.5 eV on average, and was about as often too wide as too narrow.", "r²SCAN+U+rVV10 can choose the wrong magnetic order, or give one to a crystal that really has none."], "structure": {"cell": {"a": 5.021, "b": 6.259, "c": 7.939, "alpha": 93, "beta": 96.78, "gamma": 93.16}, "sites": [["Fe", "2i", 0.1883, 0.2415, 0.3185], ["C", "2i", 0.2627, 0.2536, 0.0297], ["S", "2i", 0.2625, 0.7559, 0.4241], ["O", "2i", 0.0266, 0.2281, 0.0753], ["O", "2i", 0.1283, 0.5561, 0.3429], ["O", "2i", 0.1392, 0.8225, 0.5776], ["O", "2i", 0.2391, 0.9232, 0.3014], ["O", "2i", 0.306, 0.2492, 0.8784], ["O", "2i", 0.4494, 0.275, 0.5239], ["O", "2i", 0.4555, 0.2826, 0.1519]], "relaxed_in": "r²SCAN+U+rVV10 (U = 2.5 eV on Fe)", "starting_structure": "a calculated one from the Materials Project"}, "values": {"mean_charges_e": {"Fe": 2.03, "C": 2.41, "S": 4.13, "O": -1.23}, "charges_of_unlike_sites_e": {"O1": -1.1, "O2": -1.38, "O3": -1.37, "O4": -1.37, "O5": -0.89, "O6": -1.37, "O7": -1.09}, "mean_basin_volumes_Å3": {"Fe": 7.6, "C": 3.3, "S": 3.4, "O": 15.6}}, "ground_state": {"method": "r²SCAN+U+rVV10", "program": "our DFT code", "energy_above_hull_meV_per_atom": 127, "magnetic_order": "antiferromagnetic"}, "notes_on_the_results": {"notes": ["The remaining notes are on the crystal's structure and ground state.", "The crystal's relaxation began in space group P2_1/m with 20 atoms in the primitive cell, and didn't keep that symmetry."]}, "run_times": {"this_property": ["Our DFT code, r²SCAN+U+rVV10 single point with Bader charges (40 atoms, 84 k-points, spin-polarised): 1.9 min on 16 vCPUs (AMD EPYC)."]}}